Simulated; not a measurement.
{"formula": "La3Ni3Si", "space_group": "C2/m", "property": "Bader charges", "method": {"name": "r²SCAN, with Bader's analysis of the density", "program": "our DFT code", "known_error": "In our tests on over 100 crystals, our DFT code's and VASP's mean charges of an element differed by 0.01 e in the median, and by about 0.3 e at most, in perchlorates, where our DFT code's match a calculation with all the electrons."}, "notes": ["Sites are numbered by element in the order of the structure's list, and are given only where an element's atoms differ by 0.05 e or more.", "A Bader charge is not an oxidation state: in a salt it's usually smaller, and in an alloy it also counts how the atoms share the space.", "Our own script averages the atoms' charges, and gives any maximum of the density on a bond between two like atoms of a non-metal or metalloid to those atoms.", "Electrons between the atoms, as in an electride, count as an atom's unless the density has a maximum there."], "values": {"mean_charges_e": {"La": 1.2, "Ni": -1.03, "Si": -0.5}, "charges_of_unlike_sites_e": {"La1": 1.31, "La2": 1.12, "La3": 1.17, "Ni1": -0.78, "Ni2": -1.17, "Ni3": -1.14}, "mean_basin_volumes_Å3": {"La": 24.6, "Ni": 20.4, "Si": 18.6}}, "structure": {"cell": {"a": 11.354, "b": 3.981, "c": 14.548, "beta": 110.71}, "sites": [["La", "4i", 0.0261, 0, 0.3855], ["La", "4i", 0.0941, 0, 0.9212], ["La", "4i", 0.2387, 0, 0.2242], ["Ni", "4i", 0.2989, 0, 0.4672], ["Ni", "4i", 0.3991, 0, 0.9251], ["Ni", "4i", 0.4456, 0, 0.7603], ["Si", "4i", 0.2542, 0, 0.6114]], "relaxed_in": "r²SCAN", "starting_structure": "a calculated one from the Alexandria database"}, "ground_state": {"method": "r²SCAN", "program": "our DFT code", "energy_above_hull_meV_per_atom": 44, "magnetic_order": "none"}, "run_times": {"this_property": ["Our DFT code, r²SCAN single point with Bader charges (14 atoms, 400 k-points): 44 s on 16 vCPUs (AMD EPYC)."]}}